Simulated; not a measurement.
{"formula": "Nb3VMo4", "space_group": "Pmmm", "property": "electric field gradients and quadrupole couplings", "method": {"name": "r²SCAN", "program": "dft", "known_error": "In our tests on 74 crystals, 83 quadrupole couplings of various elements lay typically 10% from the measured ones, and within 25% four times in five, though small ones can be far off."}, "caution": "Some of these results are doubtful; see the notes after them.", "values": {"sites": null}, "structure": {"cell": {"a": 3.189, "b": 4.503, "c": 8.973}, "sites": [["Nb", "1a", 0, 0, 0], ["Nb", "2r", 0, 0.5, 0.2551], ["V", "1c", 0, 0, 0.5], ["Mo", "1f", 0.5, 0.5, 0], ["Mo", "1h", 0.5, 0.5, 0.5], ["Mo", "2s", 0.5, 0, 0.2588]], "relaxed_in": "r²SCAN", "starting_structure": "a calculated one from the Alexandria database"}, "ground_state": {"method": "r²SCAN", "program": "dft", "energy_above_hull_meV_per_atom": 25, "magnetic_order": "none"}, "notes_on_the_results": {"notes": ["The gradients are for atoms at rest. Vzz is the tensor's principal value of largest size, in 10²¹ V/m², and η its asymmetry. C_Q is the size of eQVzz/h, for ⁹³Nb, which has spin 9/2 and Q = −320 mb (Stone, IAEA, INDC(NDS)-0833, 2021). A site's number counts its element's sites in the structure's order. None is given as a value, since a gradient at Nb didn't settle.", "At Nb1, Vzz = −1.27 along c and η = 0.15, so ⁹³Nb has C_Q = 9.80 MHz and its highest NQR line at 1.63 MHz. A coarser mesh of k-points changes it by 7%.", "The gradient at Nb2 didn't settle, since its Vzz of about −0.28 changes by 0.27 on a coarser mesh of k-points.", "By Löwdin's projections, Nb1's d orbitals hold 4.28 electrons, and dxy + dx²−y² − (dxz + dyz)/2 − dz² is +0.01, with z along the axis of Vzz. These counts move charge from anions to cations, so they compare only between sites with like neighbours, and to about 0.03 electron. A positive imbalance makes Vzz more positive, but uneven p orbitals, which aren't counted, often outweigh it.", "Vzz at other sites: V +0.18, Mo1 +1.45, Mo2 −2.99, Mo3 +0.65 (with η = 0.84, so of unsure sign). Vzz at Mo3 is unsure, since it changes much with the k-points.", "At another element's site that isn't called unsure, a coarser mesh of k-points may change the gradient by up to a quarter, or by 0.04 × 10²¹ V/m² where it is small."]}, "run_times": {"this_property": ["r²SCAN single point with electric field gradients, 2 runs (8 atoms): 12 s (1,400 k-points) and 24 s (3,136 k-points) on 16 vCPUs (AMD EPYC).", "r²SCAN single point (8 atoms, 704 k-points): 29 s on 4 vCPUs (AMD EPYC).", "Together these used 12 vCPU-minutes."]}}